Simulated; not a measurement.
{"material": "amorphous Zr₀.₈Ge₀.₂O₂ on 4H-SiC", "family": "amorphous insulators on GaN and silicon carbide", "design": {"channel": "4H-SiC", "host": "Zr", "guest": "Ge", "share": 0.2, "nitrogen": 0}, "what": "one cell of amorphous Zr₀.₈Ge₀.₂O₂", "formula": "Zr28Ge7O70", "method": "Quenched from the melt with the learned potential PET-MAD, which also gave the vibrations, and relaxed with its cell in r²SCAN (our DFT code). The gap with vibrations is from one snapshot, so its difference from the gap at rest is noisy. A gap is at Γ. It passes over one filled level for every 20 anions, and up to as many empty ones that are spread over fewer than ten atoms. The optical permittivity is from r²SCAN in VASP.", "check_against_measurements": {"summary": "Barriers for holes were compared with 18 photoemission values from three groups, mostly of simple oxides on GaN. A change of insulator within one group's values was 0.63 eV off, against 1.03 eV for predicting no change, but among the metal oxides alone it was hardly better than predicting no change. Barriers for electrons failed the same check (1.6 eV off, no better than no change), and oxynitrides, the interface's own dipole and the other properties are unchecked.", "properties": {"barrier for holes": {"bar": "missed, with an error in a change of 0.63 eV, where 0.5 was allowed and predicting no change gives 1.03", "least_change_taken_as_resolved": "0.65 eV"}}, "failed": {"barrier for electrons": "an error in a change of 1.63 eV, against a bar of 0.50 and 1.60 for predicting no change"}}, "known_limit": "Against 12 measured cases on GaN and SiC, ten of this method's conduction edges were within about 0.8 eV, as often high as low. MgO's was about 3 eV too low, and that of an oxide of Al and Ti 1.5 eV too high. So a change in the barrier for electrons between insulators was no better than predicting none.", "caveats": ["By our own rule, a cell is partly crystallised if its cations' strongest Bragg peak is over half a perfect crystal's. Glassy ones have 0.15 to 0.4 of it, and some lie between.", "The hybrid's gaps of these glasses can miss those of real films by about 2 eV either way. Silica's is 9.9 eV against a measured 8.9 (Afanas'ev and Stesmans, 2000), and MgO's barriers on GaN are 2.3 eV for holes and 0.1 for electrons, against a measured 1.2 and 2.8 (Supardan and colleagues, 2019)."], "quench_ps": 13.8, "partly_crystallised": false, "density_g_cm3": 4.765, "optical_permittivity_zz": 3.95, "gap_ev": {"r2scan": 4.429, "hse06": 5.567, "dielectric_dependent_pbe0": 6.366, "dielectric_dependent_pbe0_with_vibrations": 6.092}, "cations": {"Ge": {"anions_around": 4.286, "median_bond_angstrom": 1.768}, "Zr": {"anions_around": 6.25, "median_bond_angstrom": 2.111}}, "largest_force_left_ev_angstrom": 0.04, "structure_from_learned_potential": {"lattice_angstrom": [[11.364, 0.0, 0.0], [0.0, 11.364, 0.0], [0.0, 0.0, 11.364]], "sites_fractional": [["O", 0.3297, 0.8781, 0.04], ["O", 0.5119, 0.1593, 0.6352], ["O", 0.1128, 0.8493, 0.4369], ["O", 0.7388, 0.7273, 0.6412], ["O", 0.4622, 0.0665, 0.8957], ["O", 0.9372, 0.5344, 0.7767], ["Zr", 0.1926, 0.5603, 0.9341], ["Zr", 0.6022, 0.1162, 0.7993], ["Zr", 0.333, 0.5244, 0.236], ["Zr", 0.7659, 0.1124, 0.0862], ["Zr", 0.5371, 0.0439, 0.2278], ["Ge", 0.5857, 0.1787, 0.5009], ["Zr", 0.5643, 0.6854, 0.3377], ["O", 0.6661, 0.046, 0.5006], ["O", 0.7966, 0.5073, 0.964], ["O", 0.9169, 0.9066, 0.3081], ["Zr", 0.3254, 0.1046, 0.5805], ["O", 0.1781, 0.0832, 0.9433], ["O", 0.641, 0.9382, 0.7569], ["Zr", 0.6794, 0.5495, 0.1051], ["O", 0.6812, 0.2999, 0.4985], ["O", 0.5781, 0.4313, 0.0266], ["Zr", 0.4659, 0.2759, 0.0428], ["Ge", 0.3709, 0.8167, 0.6464], ["O", 0.3448, 0.2684, 0.51], ["O", 0.7414, 0.2322, 0.7465], ["O", 0.1238, 0.9785, 0.1822], ["O", 0.9325, 0.1729, 0.1299], ["O", 0.0952, 0.691, 0.89], ["O", 0.2962, 0.7274, 0.5528], ["Zr", 0.4743, 0.8039, 0.0983], ["Zr", 0.1344, 0.9987, 0.356], ["O", 0.579, 0.9518, 0.0821], ["Zr", 0.0364, 0.4658, 0.658], ["O", 0.7845, 0.2788, 0.9866], ["O", 0.6075, 0.1824, 0.12], ["O", 0.0798, 0.3047, 0.4605], ["O", 0.8939, 0.4038, 0.5596], ["Zr", 0.0338, 0.5714, 0.2043], ["O", 0.5048, 0.8566, 0.2725], ["O", 0.5246, 0.7973, 0.9171], ["O", 0.8242, 0.7789, 0.88], ["O", 0.7202, 0.0572, 0.2682], ["Zr", 0.187, 0.2589, 0.8463], ["O", 0.0189, 0.5165, 0.021], ["O", 0.9935, 0.6541, 0.5714], ["O", 0.8108, 0.8879, 0.5113], ["Ge", 0.4861, 0.6661, 0.8477], ["O", 0.2111, 0.5607, 0.1127], ["O", 0.1689, 0.6185, 0.3182], ["Ge", 0.0169, 0.2712, 0.3216], ["O", 0.1582, 0.2048, 0.2508], ["O", 0.1375, 0.0813, 0.5525], ["Zr", 0.3324, 0.2363, 0.3143], ["O", 0.1876, 0.5189, 0.5707], ["O", 0.2914, 0.8651, 0.767], ["O", 0.993, 0.1124, 0.3682], ["O", 0.6429, 0.5217, 0.2792], ["O", 0.5654, 0.7496, 0.4976], ["O", 0.4629, 0.6411, 0.1768], ["Zr", 0.315, 0.9787, 0.8986], ["O", 0.1659, 0.4394, 0.8047], ["O", 0.7263, 0.0542, 0.924], ["O", 0.0609, 0.276, 0.974], ["O", 0.8804, 0.1653, 0.5631], ["O", 0.5089, 0.1753, 0.3682], ["Zr", 0.9259, 0.6422, 0.9119], ["Zr", 0.6969, 0.8728, 0.9417], ["Zr", 0.8309, 0.0346, 0.404], ["Zr", 0.8435, 0.7084, 0.491], ["O", 0.061, 0.2786, 0.6943], ["O", 0.7147, 0.4379, 0.6935], ["Ge", 0.8439, 0.8188, 0.2035], ["Zr", 0.6452, 0.8804, 0.593], ["O", 0.8348, 0.4767, 0.1778], ["Zr", 0.3413, 0.4554, 0.5128], ["O", 0.3921, 0.1378, 0.1666], ["Zr", 0.6855, 0.39, 0.869], ["O", 0.4352, 0.9444, 0.5877], ["O", 0.7239, 0.5702, 0.4826], ["O", 0.3142, 0.3045, 0.9549], ["Ge", 0.0346, 0.1958, 0.5647], ["O", 0.663, 0.7227, 0.0753], ["O", 0.2778, 0.1374, 0.7436], ["Zr", 0.9244, 0.363, 0.0535], ["O", 0.928, 0.5829, 0.3608], ["O", 0.4061, 0.3673, 0.1869], ["O", 0.2717, 0.4022, 0.3523], ["O", 0.6017, 0.5684, 0.8257], ["O", 0.2975, 0.0652, 0.3921], ["O", 0.8609, 0.2915, 0.3337], ["Zr", 0.1449, 0.6853, 0.4791], ["O", 0.9321, 0.7089, 0.1346], ["O", 0.486, 0.7211, 0.7009], ["O", 0.4786, 0.4845, 0.6106], ["Zr", 0.1019, 0.1253, 0.0973], ["Zr", 0.7987, 0.4564, 0.3563], ["Ge", 0.7871, 0.3067, 0.6172], ["O", 0.5537, 0.2726, 0.8774], ["O", 0.036, 0.3886, 0.2152], ["O", 0.419, 0.5738, 0.3923], ["O", 0.8114, 0.921, 0.0891], ["O", 0.3606, 0.6125, 0.9083], ["O", 0.7469, 0.7479, 0.3096], ["Zr", 0.6224, 0.5809, 0.6343]]}, "structure_after_r2scan": {"lattice_angstrom": [[11.374, 0.031, 0.028], [0.031, 11.051, 0.299], [0.028, 0.299, 11.605]], "sites_fractional": [["O", 0.3291, 0.8684, 0.0309], ["O", 0.5159, 0.1633, 0.6315], ["O", 0.0975, 0.8492, 0.4458], ["O", 0.7425, 0.723, 0.6377], ["O", 0.4592, 0.0529, 0.8868], ["O", 0.9269, 0.527, 0.7797], ["Zr", 0.1918, 0.5565, 0.9365], ["Zr", 0.5982, 0.1174, 0.7958], ["Zr", 0.3326, 0.5334, 0.2333], ["Zr", 0.7613, 0.1115, 0.0809], ["Zr", 0.5381, 0.0447, 0.2304], ["Ge", 0.5854, 0.1849, 0.4967], ["Zr", 0.5646, 0.6857, 0.3435], ["O", 0.6678, 0.0503, 0.4946], ["O", 0.7933, 0.5122, 0.9702], ["O", 0.9138, 0.9108, 0.302], ["Zr", 0.3245, 0.103, 0.5878], ["O", 0.1747, 0.0818, 0.9494], ["O", 0.6468, 0.9391, 0.7535], ["Zr", 0.6726, 0.5479, 0.1111], ["O", 0.6856, 0.3066, 0.4985], ["O", 0.5761, 0.4354, 0.0233], ["Zr", 0.4639, 0.2842, 0.0427], ["Ge", 0.3701, 0.8157, 0.6419], ["O", 0.3475, 0.267, 0.508], ["O", 0.7452, 0.2252, 0.7486], ["O", 0.1364, 0.9731, 0.1926], ["O", 0.9301, 0.1669, 0.1333], ["O", 0.0949, 0.6882, 0.8796], ["O", 0.2965, 0.7312, 0.5478], ["Zr", 0.4782, 0.8085, 0.0951], ["Zr", 0.1435, 0.997, 0.3598], ["O", 0.579, 0.9583, 0.0844], ["Zr", 0.0325, 0.4687, 0.6619], ["O", 0.7912, 0.2782, 0.9825], ["O", 0.6057, 0.1885, 0.1181], ["O", 0.0817, 0.3028, 0.4624], ["O", 0.8961, 0.4048, 0.5632], ["Zr", 0.0368, 0.5774, 0.2071], ["O", 0.4991, 0.8543, 0.2706], ["O", 0.5287, 0.791, 0.9177], ["O", 0.8302, 0.7868, 0.8746], ["O", 0.7184, 0.0554, 0.2631], ["Zr", 0.1842, 0.2592, 0.8505], ["O", 0.0162, 0.5223, 0.0269], ["O", 0.9927, 0.6455, 0.5666], ["O", 0.8109, 0.8886, 0.5045], ["Ge", 0.487, 0.6632, 0.8479], ["O", 0.2096, 0.5699, 0.1131], ["O", 0.1688, 0.6282, 0.3165], ["Ge", 0.0201, 0.2679, 0.3287], ["O", 0.1589, 0.2017, 0.2539], ["O", 0.1428, 0.0781, 0.5639], ["Zr", 0.3335, 0.2379, 0.3141], ["O", 0.1881, 0.5131, 0.571], ["O", 0.2886, 0.8688, 0.7557], ["O", 0.001, 0.1054, 0.3778], ["O", 0.6399, 0.518, 0.2855], ["O", 0.5676, 0.7509, 0.4984], ["O", 0.4749, 0.6371, 0.1715], ["Zr", 0.3076, 0.9757, 0.8894], ["O", 0.1571, 0.4432, 0.8071], ["O", 0.7191, 0.0569, 0.9228], ["O", 0.0665, 0.283, 0.9859], ["O", 0.8833, 0.1616, 0.57], ["O", 0.5132, 0.1861, 0.3638], ["Zr", 0.9243, 0.6395, 0.9047], ["Zr", 0.7007, 0.872, 0.9389], ["Zr", 0.8317, 0.0406, 0.396], ["Zr", 0.8427, 0.707, 0.4847], ["O", 0.062, 0.2753, 0.6977], ["O", 0.7137, 0.4352, 0.692], ["Ge", 0.8422, 0.8221, 0.2035], ["Zr", 0.6484, 0.8815, 0.5944], ["O", 0.8224, 0.4615, 0.1822], ["Zr", 0.3413, 0.4544, 0.5099], ["O", 0.3919, 0.1401, 0.1708], ["Zr", 0.6896, 0.3926, 0.8692], ["O", 0.4411, 0.9468, 0.5862], ["O", 0.72, 0.5709, 0.4784], ["O", 0.314, 0.3099, 0.9507], ["Ge", 0.0364, 0.1929, 0.5727], ["O", 0.6716, 0.7271, 0.0748], ["O", 0.2794, 0.1407, 0.7487], ["Zr", 0.9221, 0.3648, 0.0609], ["O", 0.9244, 0.5772, 0.3577], ["O", 0.4004, 0.3743, 0.1819], ["O", 0.2722, 0.4054, 0.3504], ["O", 0.6016, 0.5649, 0.819], ["O", 0.303, 0.0636, 0.4003], ["O", 0.8617, 0.2766, 0.344], ["Zr", 0.1457, 0.6825, 0.4775], ["O", 0.9343, 0.7142, 0.1407], ["O", 0.4864, 0.7225, 0.7013], ["O", 0.4765, 0.4831, 0.6052], ["Zr", 0.1014, 0.1232, 0.1023], ["Zr", 0.7946, 0.4483, 0.3609], ["Ge", 0.7895, 0.3023, 0.6195], ["O", 0.5569, 0.2732, 0.8804], ["O", 0.0322, 0.3892, 0.22], ["O", 0.4144, 0.5811, 0.3883], ["O", 0.8124, 0.9235, 0.0838], ["O", 0.3585, 0.6056, 0.9008], ["O", 0.7443, 0.7499, 0.3084], ["Zr", 0.6196, 0.5803, 0.6309]]}, "run_times": ["r²SCAN and HSE06 on the channel's crystal in our DFT code (8 atoms): 8 s on 16 vCPUs (Intel Xeon).", "melt, quench and vibrations of the glass with PET-MAD, 6 runs (105 atoms): 1,757 to 3,074 s each on 4 vCPUs (AMD EPYC).", "r²SCAN relaxation of the glass in our DFT code, 6 runs (105 atoms): 167 to 438 s each on 16 vCPUs (AMD EPYC, Intel Xeon).", "levels of the glass in our DFT code, once with HSE06 and twice with dielectric-dependent PBE0, 6 runs (105 atoms): 314 to 462 s each on 16 vCPUs (AMD EPYC, Intel Xeon).", "melt and quench of the insulator on the channel with PET-MAD, 10 runs (270 atoms): 740 to 2,400 s each on 16 vCPUs (AMD EPYC, Intel Xeon).", "r²SCAN relaxation of the stack in our DFT code, 10 runs (366 atoms): 215 to 810 s each on 16 vCPUs (AMD EPYC, Intel Xeon)."]}